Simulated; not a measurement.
{"formula": "CsKSnO3", "space_group": "Cmcm", "property": "electric field gradients and quadrupole couplings", "method": {"name": "r²SCAN", "program": "dft", "known_error": "In our tests on 74 crystals, 83 quadrupole couplings of various elements lay typically 10% from the measured ones, and within 25% four times in five, though small ones can be far off."}, "notes": ["The gradients are for atoms at rest. Vzz is the tensor's principal value of largest size. A coupling is the size of eQVzz/h, for the isotope's tabulated quadrupole moment Q (Stone, IAEA, INDC(NDS)-0833, 2021). A site's number counts its element's sites in the structure's order.", "Spin–orbit coupling is left out, which can move the gradients at and beside Sn. In our tests it moved some heavy elements' by next to nothing, and Bi's in Bi₂Se₃ by over half.", "The remaining notes are on the crystal's structure and ground state.", "The gap in r²SCAN is typically 20 to 30% too narrow, by our tests."], "caution": "Some of these results are doubtful; see the notes after them.", "structure": {"cell": {"a": 6.476, "b": 12.47, "c": 5.894}, "sites": [["Cs", "4c", 0, 0.2408, 0.25], ["K", "4c", 0, 0.9137, 0.25], ["Sn", "4c", 0, 0.5498, 0.25], ["O", "4c", 0, 0.7056, 0.25], ["O", "8e", 0.2961, 0, 0]], "relaxed_in": "r²SCAN", "starting_structure": "a calculated one, made by putting other elements into a structure from the Materials Project or the Crystallography Open Database and relaxing it with the learned potential PET-OMat"}, "values": {"sites": {"Cs": {"Vzz_1e21_V_per_m2": 13.5, "asymmetry": 0.51, "isotope": "133Cs", "quadrupole_coupling_size_MHz": 1.12, "highest_NQR_line_MHz": 0.234}, "K": {"Vzz_1e21_V_per_m2": -1.92, "asymmetry": 0.97, "Vzz_axis": "along a", "isotope": "39K", "quadrupole_coupling_size_MHz": 2.8, "highest_NQR_line_MHz": 1.6}, "Sn": {"Vzz_1e21_V_per_m2": 6.62, "asymmetry": 0.76}, "O1": {"Vzz_1e21_V_per_m2": 9.0, "asymmetry": 0.19, "isotope": "17O", "quadrupole_coupling_size_MHz": 5.57, "highest_NQR_line_MHz": 1.66}, "O2": {"Vzz_1e21_V_per_m2": 6.35, "asymmetry": 0.67, "isotope": "17O", "quadrupole_coupling_size_MHz": 3.93, "highest_NQR_line_MHz": 1.1}}}, "ground_state": {"method": "r²SCAN", "program": "dft", "energy_above_hull_meV_per_atom": 7, "magnetic_order": "none"}, "notes_on_the_results": {"notes": ["Where the asymmetry is near 1, Vzz's sign and axis say little.", "The remaining notes are on the crystal's structure and ground state.", "The crystal lies 7 meV per atom above another structure of this formula, one from Alexandria in space group C2/c."]}, "run_times": {"this_property": ["r²SCAN single point with electric field gradients (12 atoms, 200 k-points): 25 s on 4 vCPUs (Intel Xeon)."]}}